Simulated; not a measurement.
{"formula": "LaYNi", "space_group": "P2_1/m", "property": "relaxed structure and formation energy", "method": {"name": "r²SCAN", "program": "dft", "known_error": "On alloys and other crystals with few anions or none in our tests, it missed measured formation enthalpies by 0.05 eV per atom and volumes by 1.5% on average. Its competing phases and elements may have used any of our builds. Put on one zero, their energies agreed within 0.13 meV per atom in nine of ten, but about one magnetic run in fifty ended in another state."}, "notes": ["The hull is built from a list of measured and predicted phases of these elements, in the same method. Most of those were relaxed by a learned potential and then loosely by DFT, which in a few left the potential's cell as it was.", "In our tests the cohesive energies of 22 transition metals missed by 0.4 eV per atom on average, and a compound carries its elements' errors in proportion.", "The states at the Fermi level are averaged over about 0.1 eV.", "The formation energy is relative to double hcp La, hcp Y (ferromagnetic in r²SCAN, unlike the real metal; the moments lower that metal by about 40 meV per Y atom) and ferromagnetic fcc Ni.", "Our list of phases has no other structure of this formula, so none was compared."], "structure": {"cell": {"a": 5.534, "b": 4.441, "c": 6.934, "beta": 108.66}, "sites": [["La", "2e", 0.0086, 0.25, 0.3082], ["Y", "2e", 0.5689, 0.25, 0.8179], ["Ni", "2e", 0.1349, 0.25, 0.9563]], "relaxed_in": "r²SCAN", "before_relaxation": {"source": "a calculated one from the Alexandria database", "space_group": "P2_1/m", "cell": {"a": 5.52, "b": 4.442, "c": 7.019, "beta": 109.31}, "sites": [["La", "2e", 0.0114, 0.25, 0.3121], ["Y", "2e", 0.5645, 0.25, 0.8178], ["Ni", "2e", 0.1336, 0.25, 0.9577]]}}, "values": {"formation_energy_eV_per_atom": -0.207, "energy_above_hull_meV_per_atom": 42, "cohesive_energy_eV_per_atom": 4.44, "band_gap_eV": 0.0, "states_at_fermi_level_per_eV_per_atom": 0.82, "unenhanced_sommerfeld_coefficient_mJ_per_K2_per_mol_of_atoms": 1.93, "density_g_per_cm3": 5.89, "volume_Å3_per_atom": 26.91, "magnetic_order": "none", "dimensions_of_bonding": 3, "is_polar": false, "nearest_neighbours_Å": {"La–Ni": 2.74, "Y–Ni": 2.86}, "neighbours": {"La": "3 Ni (1 at 2.74 and 2 at 2.83 Å), 2 La at 3.49 Å and 5 Y (1 at 3.49, 2 at 3.53 and 2 at 3.76 Å)", "Y": "4 Ni (1 at 2.86, 2 at 2.90 and 1 at 2.97 Å), 5 La (1 at 3.49, 2 at 3.53 and 2 at 3.76 Å) and 2 Y at 3.62 Å", "Ni": "3 La (1 at 2.74 and 2 at 2.83 Å), 2 Ni at 2.85 Å and 4 Y (1 at 2.86, 2 at 2.90 and 1 at 2.97 Å)"}, "lowest_mixture_of_other_formulas": [{"formula": "YNi", "space_group": "Pnma", "share_of_atoms": 0.667, "formation_energy_eV_per_atom": -0.374, "structure_is_from": "the Materials Project"}, {"formula": "La", "share_of_atoms": 0.333}], "energy_above_that_mixture_meV_per_atom": 42}, "notes_on_the_results": {"notes": ["DFT reaches this structure both by itself and after a learned potential has taken the relaxation's first steps. No distortion of lower symmetry was looked for, except any that an order of spins or orbitals brings, so the crystal may be unstable against one.", "No lower state came from starting with parallel spins."]}, "run_times": {"relaxation_and_ground_state": ["The learned potential PET-OMat, first guess at the structure, which DFT may not use (6 atoms): 10 s on 4 vCPUs (AMD EPYC).", "r²SCAN single point, 6 runs (6 atoms): from 6 s (200 k-points, light settings) to 18 s (60 k-points, spin-polarised) on 4 vCPUs (AMD EPYC), summing to 84 s.", "r²SCAN relaxation, 2 runs (6 atoms, 240 k-points): 7 s (2 steps) and 20 s (9 steps) on 16 vCPUs (AMD EPYC).", "r²SCAN relaxation (6 atoms, 100 k-points, 4 steps): 14 s on 4 vCPUs (AMD EPYC).", "r²SCAN single point with band energies (6 atoms, 294 k-points, bands at 388 k-points): 9 s on 16 vCPUs (AMD EPYC).", "Together these used 17 vCPU-minutes."]}}